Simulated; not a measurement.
{"formula": "Nb5S2", "space_group": "I4/mmm", "property": "relaxed structure and formation energy", "method": {"name": "r²SCAN+rVV10", "program": "dft", "known_error": "On layered crystals in our tests, it missed measured formation enthalpies by 0.08 eV per atom and volumes by 1.9% on average. Its competing phases and elements may have used any of our builds. Put on one zero, their energies agreed within 0.13 meV per atom in nine of ten, but about one magnetic run in fifty ended in another state."}, "notes": ["A learned potential took the relaxation's first steps, and DFT finished it. No distortion of lower symmetry was looked for, except any that an order of spins or orbitals brings, so the crystal may be unstable against one.", "The hull is built from a list of measured and predicted phases of these elements, in the same method. Most of those were relaxed by a learned potential and then loosely by DFT, which in a few left the potential's cell as it was.", "In our tests the cohesive energies of 22 transition metals missed by 0.4 eV per atom on average, and a compound carries its elements' errors in proportion.", "The states at the Fermi level are averaged over about 0.1 eV.", "A label such as Nb1 counts that element's sites, in the structure's order.", "The formation energy is relative to bcc Nb and orthorhombic S₈.", "Our list of phases has no other structure of this formula, so none was compared."], "structure": {"cell": {"a": 3.316, "c": 21.82}, "sites": [["Nb", "2a", 0, 0, 0], ["Nb", "4e", 0, 0, 0.1549], ["Nb", "4e", 0, 0, 0.4259], ["S", "4e", 0, 0, 0.3027]], "relaxed_in": "r²SCAN+rVV10", "before_relaxation": {"source": "a calculated one, made by putting other elements into a structure from the Materials Project or the Crystallography Open Database and relaxing it with the learned potential PET-OMat", "space_group": "I4/mmm", "cell": {"a": 3.348, "c": 23.076}, "sites": [["Nb", "2a", 0, 0, 0], ["Nb", "4e", 0, 0, 0.1446], ["Nb", "4e", 0, 0, 0.4307], ["S", "4e", 0, 0, 0.3142]]}}, "values": {"formation_energy_eV_per_atom": -0.676, "energy_above_hull_meV_per_atom": 48, "cohesive_energy_eV_per_atom": 6.39, "band_gap_eV": 0.0, "states_at_fermi_level_per_eV_per_atom": 0.68, "unenhanced_sommerfeld_coefficient_mJ_per_K2_per_mol_of_atoms": 1.59, "density_g_per_cm3": 7.32, "volume_Å3_per_atom": 17.14, "magnetic_order": "none", "dimensions_of_bonding": 3, "is_polar": false, "nearest_neighbours_Å": {"Nb–S": 2.52, "Nb–Nb": 2.85}, "neighbours": {"Nb1": "14 Nb (8 at 2.85, 4 at 3.32 and 2 at 3.38 Å)", "Nb2": "5 S (4 at 2.52 and 1 at 3.23 Å) and 9 Nb (4 at 2.93, 4 at 3.32 and 1 at 3.38 Å)", "Nb3": "1 S at 2.69 Å and 13 Nb at 2.85 to 3.32 Å", "S": "6 Nb (4 at 2.52, 1 at 2.69 and 1 at 3.23 Å)"}, "lowest_mixture_of_other_formulas": [{"formula": "Nb14S5", "space_group": "Pnma", "share_of_atoms": 0.927, "formation_energy_eV_per_atom": -0.677, "structure_is_from": "the Materials Project"}, {"formula": "Nb3S4", "space_group": "P6_3/m", "share_of_atoms": 0.073, "formation_energy_eV_per_atom": -1.313, "structure_is_from": "the Materials Project"}], "energy_above_that_mixture_meV_per_atom": 48}, "notes_on_the_results": {"notes": ["Through its 5 S, Nb2 shares edges with 8 Nb, and corners with 9 Nb (Nb–S–Nb 68 to 180°). Through its 1 S, Nb3 shares corners with 5 Nb (Nb–S–Nb 68 to 180°).", "The crystal's strongest bonds, judged by their lengths, formed layers before its relaxation, and now form a three-dimensional network. A bond that joins them, Nb–S, has shortened from 3.91 to 3.23 Å.", "No lower state came from starting with parallel spins."]}, "run_times": {"relaxation_and_ground_state": ["r²SCAN+rVV10 single point, 4 runs (7 atoms): from 6 s (256 k-points, light settings) to 9 s (256 k-points, spin-polarised, light settings) on 4 vCPUs (AMD EPYC), summing to 30 s.", "r²SCAN+rVV10 relaxation (7 atoms, 288 k-points, 9 steps): 17 s on 4 vCPUs (AMD EPYC).", "r²SCAN+rVV10 relaxation (7 atoms, 675 k-points, 7 steps): 8 s on 16 vCPUs (AMD EPYC).", "r²SCAN+rVV10 single point with band energies (7 atoms, 400 k-points, bands at 157 k-points): 5 s on 16 vCPUs (Intel Xeon).", "Together these used 6.6 vCPU-minutes."]}}